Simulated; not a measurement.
{"formula": "ZnSnO3", "space_group": "R3c", "property": "phonon-limited carrier mobility", "of": {"carriers": "holes"}, "method": {"name": "Iterated Boltzmann equation with all phonons and electron–phonon matrix elements in PBEsol at the structure given, dipoles and quadrupoles included, on bands that our own script fitted to HSE06's, with spin–orbit coupling in the bands but not in the permittivities", "program": "ABINIT 10.8.3, and our DFT code for HSE06's bands"}, "notes": ["The conductivity mass is the harmonic mean over three axes.", "Values without an axis are means over directions.", "The acoustic phonons' share is that of the resistivity's mean over directions, on the coarser mesh of wavevectors.", "The remaining notes are on the crystal's structure and ground state.", "The gap of an oxide of Zn, Cd, In or tetravalent Sn in r²SCAN is often half the real one."], "caution": "Some of these results are doubtful; see the notes after them.", "structure": {"cell": {"a": 5.27, "c": 14.021}, "sites": [["Zn", "6a", 0, 0, 0], ["Sn", "6a", 0, 0, 0.2179], ["O", "18b", 0.0358, 0.3569, 0.2876]], "relaxed_in": "r²SCAN", "starting_structure": "a calculated one from the Materials Project"}, "values": {"drift_mobility_300K_cm2_per_V_s": 2.5, "drift_mobility_by_axis_300K_cm2_per_V_s": {"a": 2.8, "c": 1.8}, "weighted_mobility_300K_cm2_per_V_s": 55, "diffusion_coefficient_300K_cm2_per_s": 0.065, "momentum_relaxation_time_300K_fs": 5.6, "acoustic_branches_share_of_resistance_to_nearest_5_percent": 10, "conductivity_mass_300K_in_electron_masses": 4.0, "conductivity_mass_by_axis_300K_in_electron_masses": {"a": 3.4, "c": 6.1}, "density_of_states_mass_of_all_valleys_300K_in_electron_masses": 8.0, "effective_density_of_states_300K_1e19_per_cm3": 56, "modelled_seebeck_coefficient_at_1e18_per_cm3_300K_microvolt_per_K": 730, "modelled_highest_power_factor_300K_microwatt_per_cm_K2": 7.9, "electronic_permittivity": 4.2, "static_permittivity": 17.0, "highest_phonon_energy_meV": 87}, "ground_state": {"method": "r²SCAN", "program": "our DFT code", "energy_above_hull_meV_per_atom": 32, "magnetic_order": "none"}, "notes_on_the_results": {"notes": ["At their thermal speed the carriers would travel less than 0.5 nm between collisions, so transport in bands, which the calculation assumes, doesn't hold.", "The holes lie in one valley at Γ. The band nearest the gap holds 91% of the holes, and the next bands hold the rest.", "The permittivities are PBEsol's, with its gap widened by 1.82 eV, as much as HSE06 widens it between PBEsol's edges. 1/ε∞ − 1/ε₀, together with the polar phonons' energy, sets how strongly those of long wavelength scatter. At shorter wavelengths the scattering keeps more of PBEsol's own screening.", "The Seebeck coefficient and the power factor are from a model with these carriers alone, in which the conductivity is a power of the energy, fitted to the Boltzmann equation's solution. The power factor is the highest within the doping that the model covers, at about 9 × 10²⁰ per cm³. The model leaves out scattering by dopants, screening by their carriers, and phonon drag. In our tests on 19 samples of seven crystals, within the doping that it covers, it gave 0.3 to 1.4 times the measured Seebeck coefficients, and typically 0.8 times. It gave 1.2 to 6 times four measured power factors. Whether a crystal with so wide a gap can be doped that far isn't calculated.", "With PBEsol's own bands (conductivity mass 3.2 mₑ) and electronic permittivity (5.0), the mobility would be about 1.3 times as high. With a third as many wavevectors for the carriers, the mobility is 2% lower. That is for the mean. The coarser mesh gives 2.5 in the basal plane and 2.2 along c.", "The holes are so heavy that they may be trapped as polarons and hop. Their mobility would then be far lower than this.", "So large a static permittivity rests on soft harmonic phonons, in a functional that didn't relax the structure, and may be far off. Seven such crystals got 0.5 to 4.7 times their measured values, and typically 1.2 times.", "The remaining notes are on the crystal's structure and ground state.", "Only estimates put some other structures of this formula higher, so one may still be lower. They rest partly on a stored DFT result in VASP's r²SCAN+rVV10, shifted by a fit to the scale of our DFT code's r²SCAN, and partly on a structure that a learned potential relaxed, and DFT didn't."], "on_the_method": {"known_error": "It leaves out defects, dopants, polarons and two-phonon scattering, and our tests, in which ten mobilities came out 0.7 to 3.2 times those measured, had no carriers as slow as these."}}, "run_times": {"this_property": ["ABINIT, PBEsol search for band valleys with its ground state (10 atoms, bands with spin–orbit coupling): 42 min on 32 vCPUs (AMD EPYC).", "ABINIT, PBEsol DFPT electron–phonon coupling with its ground state and iterative Boltzmann mobilities (10 atoms, 3×3×3 q-mesh, k-meshes up to 12×12×12 near the band edge, bands with spin–orbit coupling): 3.5 h on 60 vCPUs (Intel Xeon)."]}}